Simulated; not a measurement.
{"formula": "CrAs2", "space_group": "C2/m", "property": "relaxed structure and formation energy", "method": {"name": "r²SCAN", "program": "dft", "known_error": "On magnetic metals in our tests, it missed measured formation enthalpies by 0.08 eV per atom and volumes by 2% on average. Its competing phases and elements may have used any of our builds. Put on one zero, their energies agreed within 0.13 meV per atom in nine of ten, but about one magnetic run in fifty ended in another state."}, "notes": ["A learned potential took the relaxation's first steps, and DFT finished it. No distortion of lower symmetry was looked for, except any that an order of spins or orbitals brings, so the crystal may be unstable against one.", "The hull is built from a list of measured and predicted phases of these elements, in the same method. Most of those were relaxed by a learned potential and then loosely by DFT, which in a few left the potential's cell as it was.", "In our tests the cohesive energies of 22 transition metals missed by 0.4 eV per atom on average, and a compound carries its elements' errors in proportion.", "The states at the Fermi level are averaged over about 0.1 eV.", "A label such as As1 counts that element's sites, in the structure's order.", "A real form can lie above another if it is made at high pressure or temperature. DFT can also misrank two forms, as r²SCAN puts rutile above anatase, and hcp Co above bcc.", "r²SCAN puts the magnetic metals Cr, Fe and Co too low in energy beside many of their compounds, so one that has been made can seem unstable, most of all where that element is among its competing phases. In our tests, the formation energies of CoSb, Co₂P, Zr₂Co, HfCo₂, FeGe, FeSi and Cr₃Si lay about 0.1 to 0.2 eV per atom above measured ones, but those of Pt's alloys with Cr or Fe (CrPt₃, FePt, FePt₃ and Fe₃Pt) lay about as far below.", "r²SCAN can give a metal moments that are too large, or that the real one lacks, and can choose the wrong order."], "structure": {"cell": {"a": 8.974, "b": 3.434, "c": 7.483, "beta": 120.58}, "sites": [["Cr", "4i", 0.1598, 0, 0.2034], ["As", "4i", 0.1483, 0, 0.5363], ["As", "4i", 0.4045, 0, 0.0948]], "relaxed_in": "r²SCAN", "before_relaxation": {"source": "a calculated one from the Materials Project", "space_group": "C2/m", "cell": {"a": 8.846, "b": 3.2, "c": 7.406, "beta": 120.08}, "sites": [["Cr", "4i", 0.1544, 0, 0.2016], ["As", "4i", 0.149, 0, 0.5356], ["As", "4i", 0.4042, 0, 0.1032]]}}, "values": {"formation_energy_eV_per_atom": -0.092, "energy_above_hull_meV_per_atom": 184, "cohesive_energy_eV_per_atom": 3.17, "band_gap_eV": 0.0, "states_at_fermi_level_per_eV_per_atom": 0.34, "unenhanced_sommerfeld_coefficient_mJ_per_K2_per_mol_of_atoms": 0.8, "density_g_per_cm3": 6.75, "volume_Å3_per_atom": 16.54, "magnetic_order": "antiferromagnetic", "kind_of_order_is_decided_in_this_method": true, "net_moment_μB_per_formula_unit": 0.0, "dimensions_of_bonding": 3, "is_polar": false, "nearest_neighbours_Å": {"As–As": 2.43, "Cr–As": 2.51}, "neighbours": {"Cr": "8 As at 2.51 to 2.70 Å and 1 Cr at 2.93 Å", "As1": "3 As (1 at 2.43 and 2 at 2.75 Å) and 3 Cr (2 at 2.51 and 1 at 2.55 Å)", "As2": "5 Cr (4 at 2.64 and 1 at 2.70 Å) and 3 As (1 at 2.73 and 2 at 2.94 Å)"}, "lowest_mixture_of_other_formulas": [{"formula": "CrAs", "space_group": "P6_3/mmc", "share_of_atoms": 0.667, "formation_energy_eV_per_atom": -0.404, "structure_is_from": "the Materials Project"}, {"formula": "As", "share_of_atoms": 0.333}], "energy_above_that_mixture_meV_per_atom": 177}, "notes_on_the_results": {"notes": ["Through its 8 As, Cr shares faces with 3 Cr, edges with 6 Cr, and corners with 4 Cr.", "The formation energy is relative to antiferromagnetic bcc Cr and black As (not its usual form).", "The crystal lies 184 meV per atom above another structure of this formula, one built by analogy with a form of CrSb₂, in space group Pnnm. That structure has a formation energy of −0.276 eV per atom and 17.8 Å³ per atom, and is listed with 6 atoms in its primitive cell. On its own mesh of k-points, that structure's gap is zero in r²SCAN (a full calculation may find another magnetic order, and a gap that differs by about 1 eV).", "The relaxed crystal is itself among the listed phases, one from the Materials Project, and the Materials Project or the COD lists a sample in its space group."]}, "run_times": {"relaxation_and_ground_state": ["r²SCAN single point, 14 runs (6 atoms): from 7 s (320 k-points, spin-polarised, light settings) to 18 s (400 k-points, spin-polarised, light settings) on 4 vCPUs, summing to 2.9 min.", "r²SCAN single point, 25 runs (spin-polarised): from 6 s (12 atoms, 192 k-points, light settings) to 18 s (12 atoms, 576 k-points) on 16 vCPUs (AMD EPYC), summing to 4.1 min.", "r²SCAN relaxation, 8 runs (spin-polarised): from 16 s (6 atoms, 432 k-points, 7 steps) to 35 s (12 atoms, 240 k-points, 7 steps) on 16 vCPUs (AMD EPYC), summing to 3.4 min.", "r²SCAN single point, 2 runs (6 atoms, 384 k-points, spin-polarised, light settings): 41 to 51 s each on 4 vCPUs.", "r²SCAN single point with band energies (12 atoms, 576 k-points, bands at 314 k-points, spin-polarised): 42 s on 16 vCPUs (AMD EPYC).", "Together these used 2.5 vCPU-hours."]}}